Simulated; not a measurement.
{"formula": "NaVO2(IO3)2·H2O", "space_group": "P2_1", "property": "Bader charges", "method": {"name": "r²SCAN+rVV10, with Bader's analysis of the density", "program": "our DFT code", "known_error": "In our tests on over 100 crystals, our DFT code's and VASP's mean charges of an element differed by 0.01 e in the median, and by about 0.3 e at most, in perchlorates, where our DFT code's match a calculation with all the electrons."}, "notes": ["Sites are numbered by element in the order of the structure's list, and are given only where an element's atoms differ by 0.05 e or more.", "A Bader charge is not an oxidation state: in a salt it's usually smaller, and in an alloy it also counts how the atoms share the space.", "Our own script averages the atoms' charges, and gives any maximum of the density on a bond between two like atoms of a non-metal or metalloid to those atoms.", "The values leave out spin–orbit coupling.", "The remaining notes are on the crystal's structure and ground state.", "In a chromate or an alkali metal's vanadate, the gap in r²SCAN+rVV10 can be too wide, as four were by 15 to 23% in our tests."], "values": {"mean_charges_e": {"Na": 0.9, "V": 2.25, "H": 0.63, "I": 2.74, "O": -1.1}, "charges_of_unlike_sites_e": {"O1": -1.24, "O2": -0.88, "O3": -1.15, "O4": -0.93, "O5": -1.1, "O6": -1.14, "O7": -1.16, "O8": -1.14, "O9": -1.16}, "mean_basin_volumes_Å3": {"Na": 8.3, "V": 7.3, "H": 1.8, "I": 15.5, "O": 15.7}}, "structure": {"cell": {"a": 8.95, "b": 5.05, "c": 9.108, "beta": 111.42}, "sites": [["Na", "2a", 0.0377, 0, 0.3204], ["V", "2a", 0.2731, 0.5226, 0.618], ["H", "2a", 0.1178, 0.7078, 0.0834], ["H", "2a", 0.0308, 0.5224, 0.1634], ["I", "2a", 0.324, 0.9335, 0.9385], ["I", "2a", 0.3729, 0.3537, 0.3113], ["O", "2a", 0.1176, 0.6554, 0.1868], ["O", "2a", 0.1187, 0.7072, 0.5336], ["O", "2a", 0.1227, 0.7998, 0.8806], ["O", "2a", 0.2174, 0.2992, 0.7181], ["O", "2a", 0.2487, 0.1507, 0.1522], ["O", "2a", 0.2558, 0.287, 0.4388], ["O", "2a", 0.3909, 0.7629, 0.7877], ["O", "2a", 0.4242, 0.6938, 0.0888], ["O", "2a", 0.479, 0.5921, 0.5813]], "relaxed_in": "r²SCAN+rVV10", "starting_structure": "a measured one from the Crystallography Open Database"}, "ground_state": {"method": "r²SCAN+rVV10", "program": "our DFT code", "energy_above_hull_meV_per_atom": 0, "magnetic_order": "none"}, "notes_on_the_results": {"notes": ["The remaining notes are on the crystal's structure and ground state.", "Its volume ends 6% smaller than in the measured structure from which it began. The calculation leaves out thermal and zero-point expansion."]}, "run_times": {"this_property": ["Our DFT code, r²SCAN+rVV10 single point with Bader charges (30 atoms, 96 k-points): 38 s on 16 vCPUs (AMD EPYC)."]}}